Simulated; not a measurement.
{"series": "A metal's adatom takes a ligand from the terrace and desorbs (the metal and its face: Ir on Ir(111); the element that it takes: Br; its other ligands, which are O atoms: 0; the atoms of that element on the cell's terrace: 4)", "what_changes": "the atoms of that element that it already has", "about": "These values are gathered from the members' own records, and the series may have further members that aren't given here. A pair of members is compared in the methods that have both. The methods disagree on it if two put it in opposite orders, each by more than any stated margin, and it's otherwise too close to tell if one is within that margin. Signs are counted likewise. A percentage is null where the mean size is within the margin. Agreement between methods doesn't show that they're right.", "quantities": [{"quantity": "the barrier to the ligand's uptake, from the lowest earlier minimum, in eV", "methods_and_checks": ["Plane-wave PAW DFT on slabs in the DFT code, with no zero-point terms. A learned potential proposed the structures, r²SCAN+rVV10 converged them, and any other method is a single point on those. This sort of step hasn't been checked against measurements. In a related check of 14 measured bonds of H, O, Cl and I atoms to metals, r²SCAN+rVV10 overbound by a mean 12% (28% in the four with a halogen), where RPBE erred by 5%. RPBE has no dispersion term, so can put a state that dispersion binds, as it does a large adsorbed molecule, far too high. The methods' agreement is therefore also counted without it. Each member's path starts from just one arrangement. So a difference of several tenths of an eV, or as much as a barrier itself, may only reflect the side from which the ligand comes, or a missed path."], "members": [{"member": "1", "note": "Its own record lists a doubt. The barrier's saddle is that of the approach across the terrace, with the new bond's atoms still 3.8 Å apart.", "r²SCAN+rVV10": 0.1, "rev-vdW-DF2": 0.08, "RPBE": 0.05}, {"member": "2", "note": "Its own record lists a doubt. The barrier's saddle is that of the approach across the terrace, with the new bond's atoms still 3.7 Å apart. The barrier counts from before a move of 1.7 Å to the path's start, whose own saddle wasn't located.", "r²SCAN+rVV10": 0.15, "rev-vdW-DF2": 0.13, "RPBE": 0.12}], "agreement": {"margin": 0.03, "all methods but RPBE": {"on_each_member's_sign": {"agree": 2, "disagree": 0}, "on_each_pair's_order": {"agree": 1, "disagree": 0}}, "all methods": {"on_each_member's_sign": {"agree": 2, "disagree": 0}, "on_each_pair's_order": {"agree": 1, "disagree": 0}}, "rev-vdW-DF2 against r²SCAN+rVV10": {"on_each_member's_sign": {"agree": 2, "disagree": 0}, "on_each_pair's_order": {"agree": 1, "disagree": 0}, "mean_difference": -0.02, "mean_absolute_difference_as_percent_of_the_mean_size": 16.0, "mean_absolute_difference_in_changes_between_members_as_percent_of_their_mean_size": 0.0}, "RPBE against r²SCAN+rVV10": {"on_each_member's_sign": {"agree": 2, "disagree": 0}, "on_each_pair's_order": {"agree": 1, "disagree": 0}, "mean_difference": -0.04, "mean_absolute_difference_as_percent_of_the_mean_size": 32.0, "mean_absolute_difference_in_changes_between_members_as_percent_of_their_mean_size": 40.0}}}, {"quantity": "the reaction energy of the ligand's uptake, to the lowest adsorbed product found, in eV", "methods_and_checks": ["Plane-wave PAW DFT on slabs in the DFT code, with no zero-point terms. A learned potential proposed the structures, r²SCAN+rVV10 converged them, and any other method is a single point on those. This sort of step hasn't been checked against measurements. In a related check of 14 measured bonds of H, O, Cl and I atoms to metals, r²SCAN+rVV10 overbound by a mean 12% (28% in the four with a halogen), where RPBE erred by 5%. RPBE has no dispersion term, so can put a state that dispersion binds, as it does a large adsorbed molecule, far too high. The methods' agreement is therefore also counted without it."], "members": [{"member": "1", "note": "Its own record lists a doubt.", "r²SCAN+rVV10": -0.04, "rev-vdW-DF2": -0.06, "RPBE": -0.09}, {"member": "2", "note": "Its own record lists a doubt. r²SCAN+rVV10 chose that product, and in RPBE the path's end is lower.", "r²SCAN+rVV10": -0.08, "rev-vdW-DF2": -0.04}]}, {"quantity": "the desorption energy of the lowest adsorbed product found, in eV", "methods_and_checks": ["Plane-wave PAW DFT on slabs in the DFT code, with no zero-point terms. A learned potential proposed the structures, r²SCAN+rVV10 converged them, and any other method is a single point on those. This sort of step hasn't been checked against measurements. In a related check of 14 measured bonds of H, O, Cl and I atoms to metals, r²SCAN+rVV10 overbound by a mean 12% (28% in the four with a halogen), where RPBE erred by 5%. RPBE has no dispersion term, so can put a state that dispersion binds, as it does a large adsorbed molecule, far too high. The methods' agreement is therefore also counted without it."], "members": [{"member": "1", "note": "Its own record lists a doubt.", "r²SCAN+rVV10": 4.74, "rev-vdW-DF2": 4.72, "RPBE": 3.14}, {"member": "2", "note": "Its own record lists a doubt. r²SCAN+rVV10 chose that product, and in RPBE the path's end is lower.", "r²SCAN+rVV10": 5.05, "rev-vdW-DF2": 4.68}]}, {"quantity": "the reaction energy, to the product in the gas, in eV", "methods_and_checks": ["Plane-wave PAW DFT on slabs in the DFT code, with no zero-point terms. A learned potential proposed the structures, r²SCAN+rVV10 converged them, and any other method is a single point on those. This sort of step hasn't been checked against measurements. In a related check of 14 measured bonds of H, O, Cl and I atoms to metals, r²SCAN+rVV10 overbound by a mean 12% (28% in the four with a halogen), where RPBE erred by 5%. RPBE has no dispersion term, so can put a state that dispersion binds, as it does a large adsorbed molecule, far too high. The methods' agreement is therefore also counted without it."], "members": [{"member": "1", "note": "Its own record lists a doubt.", "r²SCAN+rVV10": 4.69, "rev-vdW-DF2": 4.66, "RPBE": 3.05}, {"member": "2", "note": "Its own record lists a doubt.", "r²SCAN+rVV10": 4.97, "rev-vdW-DF2": 4.64, "RPBE": 2.65}], "agreement": {"margin": 0.03, "all methods but RPBE": {"on_each_member's_sign": {"agree": 2, "disagree": 0}, "on_each_pair's_order": {"agree": 0, "disagree": 0, "too_close_to_tell": 1}}, "all methods": {"on_each_member's_sign": {"agree": 2, "disagree": 0}, "on_each_pair's_order": {"agree": 0, "disagree": 1}}, "rev-vdW-DF2 against r²SCAN+rVV10": {"on_each_member's_sign": {"agree": 2, "disagree": 0}, "on_each_pair's_order": {"agree": 0, "disagree": 0, "too_close_to_tell": 1}, "mean_difference": -0.18, "mean_absolute_difference_as_percent_of_the_mean_size": 3.7, "mean_absolute_difference_in_changes_between_members_as_percent_of_their_mean_size": 107.1}, "RPBE against r²SCAN+rVV10": {"on_each_member's_sign": {"agree": 2, "disagree": 0}, "on_each_pair's_order": {"agree": 0, "disagree": 1}, "mean_difference": -1.98, "mean_absolute_difference_as_percent_of_the_mean_size": 41.0, "mean_absolute_difference_in_changes_between_members_as_percent_of_their_mean_size": 242.9}}}]}